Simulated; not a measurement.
{"formula": "VPd6Bi", "space_group": "P4/mmm", "property": "relaxed structure and formation energy", "method": {"name": "r²SCAN", "program": "dft", "known_error": "On magnetic metals in our tests, it missed measured formation enthalpies by 0.08 eV per atom and volumes by 2% on average. Its competing phases and elements may have used any of our builds. Put on one zero, their energies agreed within 0.13 meV per atom in nine of ten, but about one magnetic run in fifty ended in another state."}, "notes": ["A learned potential took the relaxation's first steps, and DFT finished it. No distortion of lower symmetry was looked for, except any that an order of spins or orbitals brings, so the crystal may be unstable against one.", "The values with spin–orbit coupling rest on a further run, with no atom moved and the spins started along c. All the others leave it out. In our tests on four compounds of Pb, formation energies lay 0.12 eV per atom below measured enthalpies on average without the coupling, and 0.03 below with it.", "The hull is built from a list of measured and predicted phases of these elements, in the same method. Most of those were relaxed by a learned potential and then loosely by DFT, which in a few left the potential's cell as it was.", "In our tests the cohesive energies of 22 transition metals missed by 0.4 eV per atom on average, and a compound carries its elements' errors in proportion.", "Without spin–orbit coupling, which lowers free atoms of Tl, Pb, Bi and Po, the cohesive energy is too high.", "The states at the Fermi level are averaged over about 0.1 eV.", "A label such as Pd1 counts that element's sites, in the structure's order.", "The formation energy is relative to bcc V, fcc Pd (ferromagnetic in r²SCAN, unlike the real metal; the moments lower that metal by about 10 meV per Pd atom) and rhombohedral Bi.", "Our list of phases has no other structure of this formula, so none was compared.", "r²SCAN can give a metal moments that are too large, or that the real one lacks, and can choose the wrong order."], "structure": {"cell": {"a": 3.994, "c": 7.984}, "sites": [["V", "1a", 0, 0, 0], ["Pd", "1c", 0.5, 0.5, 0], ["Pd", "1d", 0.5, 0.5, 0.5], ["Pd", "4i", 0, 0.5, 0.2326], ["Bi", "1b", 0, 0, 0.5]], "relaxed_in": "r²SCAN", "before_relaxation": {"source": "a calculated one from the Alexandria database", "space_group": "P4/mmm", "cell": {"a": 4.013, "c": 8.08}, "sites": [["V", "1a", 0, 0, 0], ["Pd", "1c", 0.5, 0.5, 0], ["Pd", "1d", 0.5, 0.5, 0.5], ["Pd", "4i", 0, 0.5, 0.23], ["Bi", "1b", 0, 0, 0.5]]}}, "values": {"formation_energy_eV_per_atom": -0.25, "energy_above_hull_meV_per_atom": 9, "cohesive_energy_eV_per_atom": 4.19, "band_gap_eV": 0.0, "states_at_fermi_level_per_eV_per_atom": 0.56, "unenhanced_sommerfeld_coefficient_mJ_per_K2_per_mol_of_atoms": 1.32, "density_g_per_cm3": 11.71, "volume_Å3_per_atom": 15.92, "magnetic_order": "antiferromagnetic", "kind_of_order_is_decided_in_this_method": true, "net_moment_μB_per_formula_unit": 0.0, "formation_energy_with_spin_orbit_eV_per_atom": -0.226, "band_gap_with_spin_orbit_eV": 0.0, "states_at_fermi_level_with_spin_orbit_per_eV_per_atom": 0.58, "dimensions_of_bonding": 3, "is_polar": false, "nearest_neighbours_Å": {"Pd–Pd": 2.73, "V–Pd": 2.73, "Pd–Bi": 2.82}, "neighbours": {"V": "12 Pd (8 at 2.73 and 4 at 2.82 Å) [cuboctahedron]", "Pd1": "8 Pd at 2.73 Å and 4 V at 2.82 Å [cuboctahedron]", "Pd2": "4 Bi at 2.82 Å and 8 Pd at 2.92 Å [cuboctahedron]", "Pd3": "2 V at 2.73 Å, 8 Pd (2 at 2.73, 4 at 2.82 and 2 at 2.92 Å) and 2 Bi at 2.92 Å [cuboctahedron]", "Bi": "12 Pd (4 at 2.82 and 8 at 2.92 Å) [cuboctahedron]"}, "shortest_distances_of_other_pairs_Å": {"V–Bi": 3.99, "V–V": 3.99, "Bi–Bi": 3.99}, "lowest_mixture_of_other_formulas": [{"formula": "Pd3Bi", "space_group": "Pmma", "share_of_atoms": 0.5, "formation_energy_eV_per_atom": -0.239, "structure_is_from": "the Materials Project"}, {"formula": "VPd3", "space_group": "I4/mmm", "share_of_atoms": 0.5, "formation_energy_eV_per_atom": -0.278, "structure_is_from": "the Materials Project"}], "energy_above_that_mixture_meV_per_atom": 9}, "run_times": {"relaxation_and_ground_state": ["The learned potential PET-OMat, first guess at the structure, which DFT may not use (8 atoms): 11 s on 4 vCPUs (AMD EPYC).", "r²SCAN single point, 7 runs (8 atoms): from 10 s (64 k-points, spin-polarised) to 30 s (648 k-points, spin-polarised) on 4 vCPUs (AMD EPYC), summing to 2.1 min.", "r²SCAN single point, 6 runs (16 atoms, spin-polarised): from 9 s (200 k-points, light settings) to 24 s (392 k-points) on 16 vCPUs (AMD EPYC), summing to 96 s.", "r²SCAN relaxation, 2 runs (spin-polarised): 12 s (8 atoms, 294 k-points, 5 steps) and 38 s (16 atoms, 392 k-points, 4 steps) on 16 vCPUs (AMD EPYC).", "r²SCAN single point with band energies (16 atoms, 392 k-points, bands at 108 k-points, spin-polarised): 45 s on 16 vCPUs (AMD EPYC).", "r²SCAN single point with density of states (16 atoms, 72 k-points, 576-point k-mesh for the density of states, spin-polarised): 19 s on 16 vCPUs (AMD EPYC).", "r²SCAN+SOC single point with density of states (16 atoms, 72 k-points, 576-point k-mesh for the density of states): 68 s on 16 vCPUs (AMD EPYC).", "Together these used 83 vCPU-minutes."]}}